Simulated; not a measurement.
{"formula": "Sr2In2O5", "space_group": "Ima2", "property": "point defect", "of": {"defect": "F on O's site", "site": ["O", "8c", 0.0161, 0.7442, 0.2403]}, "method": {"name": "r²SCAN supercell at one k-point, searched from several starting structures in PBEsol, corrected for its size, and set against HSE06's band edges", "program": "VASP 6.6.1, with our DFT code for the band edges and the permittivity, and pydefect 0.10.1 for the correction", "known_error": "Twenty donors' levels were 0.15 eV from measured ones on average, but the seven deeper than 0.1 eV were 0.4 off and the worst 1.4; formation energies were 0.5 eV off for Schottky and Frenkel pairs, nearly all in halides, and a like calculation of neutral oxygen vacancies was 0.8 eV off."}, "notes": ["Only the nearest neighbours are listed, so longer bonds may be left out.", "The remaining notes are on the crystal's structure and ground state.", "The gap of an oxide of Zn, Cd, In or tetravalent Sn in r²SCAN is often half the real one."], "caution": "Some of these results are doubtful; see the notes after them.", "structure": {"cell": {"a": 15.862, "b": 6.066, "c": 5.837}, "sites": [["Sr", "8c", 0.107, 0.025, 0], ["In", "4a", 0, 0, 0.4866], ["In", "4b", 0.25, 0.5634, 0.028], ["O", "4b", 0.25, 0.6178, 0.3858], ["O", "8c", 0.0161, 0.7442, 0.2403], ["O", "8c", 0.1385, 0.0782, 0.4436]], "relaxed_in": "r²SCAN", "starting_structure": "a measured one from the Crystallography Open Database"}, "values": {"host_band_gap_eV": 2.3, "stable_charges": [1, 0], "transition_levels": [{"charges": "+1/0", "above_valence_band_eV": 2.28, "below_conduction_band_eV": 0.03, "kind": "shallow donor"}], "formation_energy_with_fermi_level_at_valence_band_top_eV": {"+1": -1.33, "0": 0.95}, "formation_energy_with_fermi_level_in_mid_gap_eV": -0.18, "growth_for_these_energies": {"favours_the_defect": "most", "chemical_potentials_from_elements_at_0_K_eV": {"F": -5.01, "O": -3.25}, "in_equilibrium_with": ["the phases into which the crystal would decompose, in its place", "elemental In", "solid SrIn₂O₄ from the Materials Project", "solid SrF₂ from the Materials Project"]}}, "ground_state": {"method": "r²SCAN", "program": "our DFT code", "energy_above_hull_meV_per_atom": 46, "magnetic_order": "none"}, "notes_on_the_results": {"notes": ["Charges from +1 to −1 were calculated, in a supercell of 90 atoms whose images lie 12.2 Å apart. There, at one mean-value k-point, away from Γ, VASP relaxed ten defect structures with PBEsol, and then, with r²SCAN, the best at each charge that the defect held. A relaxation stops, often at its first step in the second functional, once it is predicted to gain under 4 meV more in the first or 8 meV in the second, and that gain is counted. One that runs out of steps may have up to 50 meV left. The size correction (after Kumagai and Oba) uses a static permittivity of 11.4 to 15.8 by axis. Of three sites it is on the one that is lowest at a charge of +1, by 0.30 and 0.93 eV in PBEsol. Its other charges were started only there, and on another site its levels may differ.", "Aligned by the mean electrostatic potential, HSE06's valence-band top lies 0.61 eV below r²SCAN's, and its conduction-band bottom 0.22 eV above r²SCAN's, whose gap is 1.47 eV with the supercell's settings. Unless it is said below, a deep level stays put while those edges move, so its depth changes by that edge's shift.", "The level (+1/0) is shallow: no deeper state of its electron was found by a search that began in PBEsol, and a hydrogen-like model with a calculated band mass of 0.33 free-electron masses binds it by roughly 0.027 eV.", "At a charge of +1, it has 2 In at 2.23 Å and 4 Sr at 2.66 to 2.98 Å, where O had 2 In at 2.12 Å and 4 Sr at 2.64 to 2.81 Å.", "These energies put the crystal 46 meV per atom above its competing phases of other formulas, so it is taken as level with them, which narrows the chemical potentials' range or fixes them.", "At a charge of −1 the extra electrons spread widely from each of the search's usual starting structures that settled in PBEsol, whose conduction band lies too low. So four distorted starting structures were relaxed again at a k-point where that band lies 0.41 eV higher. None gave a settled structure with those electrons localised in the gap. A DX centre isn't ruled out.", "F₂ and O₂ are taken as no richer than at 1000 K and 1 bar, and all else is at 0 K. With the Fermi level less than 1.33 eV above the valence-band top its energy is below zero, so it would form until it had pushed the Fermi level back."]}, "run_times": {"this_property": ["Our DFT code, r²SCAN single point (18 atoms, 32 k-points): 14 s on 4 vCPUs (Intel Xeon 6975P-C).", "Our DFT code, HSE06 single point (18 atoms, 64 k-points): 2.0 min on 16 vCPUs (AMD EPYC).", "Our DFT code, r²SCAN single point with band energies (18 atoms, 64 k-points, bands at 4 k-points): 25 s on 4 vCPUs (Intel Xeon).", "Our DFT code, r²SCAN DFPT Γ-point phonons, permittivity and Born charges with their ground state (18 atoms, 120 k-points, further k-points of its own for the field's response): 1.8 min on 16 vCPUs (AMD EPYC).", "pydefect, finite-size charge corrections, 9 runs: 2 s each on 4 vCPUs, summing to 18 s.", "Its runs, timed or not, include those on the perfect crystal, and any on an element, but not those behind its hull of competing phases."]}}